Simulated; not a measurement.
{"fragment": "NH2NH", "formula": "H3N2", "covered_by": "PhMe*, 2 in the cell, or 1.1 a nm²", "abbreviations": {"PhMe": "toluene, C7H8"}, "face": "Mo(110)", "about": "Part of a network of reactions for the thermal atomic layer deposition of Mo on itself. The slab was cut from the crystal at rev-vdW-DF2's lattice (a = 3.149 Å), and is 6.7 Å thick, with its lowest 50% of atoms held. In rev-vdW-DF2's tests of this slab with Cl, CO and an adatom, a finer k-mesh than the energies' moved an energy of adsorption by up to 0.03 eV (1.5%), a wider cell (where the site was the same) by 0.02 eV (0.8%), and more held layers by 0.02 eV (0.9%), where the percentages are of those energies' mean size. ", "method": "Plane-wave PAW DFT in our DFT code. rev-vdW-DF2 made the structures and vibrations, from starts that learned potentials proposed, and r²SCAN+rVV10, optB88-vdW and RPBE are single points on those structures. optB88-vdW is close kin to rev-vdW-DF2, so their agreement shows little. RPBE has no dispersion, so it binds large fragments too weakly, to the slab and to each other. A star marks what is adsorbed. Energies are electronic, with no zero-point energy unless they say so. PET-MAD ran with D3 dispersion. The slab is Mo100, with its lowest 50 atoms held, in a cell of 1.75 nm² by 25 Å, with a dipole correction. Its k-mesh is 2×2 shifted for structures and 3×3 for energies, which are extrapolated from a Gaussian smearing of 0.2 eV. Each energy had a search for lower electronic states. rev-vdW-DF2's also tested for a magnet, and the other methods have spin only where it found one. In a bond or a structure the slab's atoms are marked (s) and the layer's (l), and z is from the slab's highest atom under the layer alone. Atoms count as bonded within 1.22 times the sum of their covalent radii plus 0.1 Å, and hollows of different stacking aren't told apart. Wavenumbers are with the slab held still, so by the reduced mass the stretch of a bond to one of its atoms is too low, by up to about half where that atom is much the lighter. The layer is held still too, so the stretch of a heavy atom's bond to one of its light atoms can be several times too low. The layer's copies are spectators, and whatever the equation names is added to them. Every structure has that same count, which stay whole on the slab but are arranged anew, and its energy is taken against the layer alone, as its own search arranged it, which needn't be the lowest way. What is added can squeeze the spectators into the rest of a small cell, which can cost more than on a wide face at this coverage. Only a metal atom that is added, bare or in a complex, may bond to spectators, and not if one of its ligands is their like. Any other bond to one counts as another species, and so as another step. Whether such a layer would form, or last at a process's temperature, isn't tested here.", "the_layer_alone_in_rev-vdW-DF2": {"copies_by_their_bonds": {"C to 1 Mo (×3); C to 2 Mo (×2); C to 3 Mo": 2}}, "known_errors": ["Against 9 binding energies of H, O and small molecules on Ru, Rh and Ir, derived from measurements, the mean absolute error was 0.33 eV (29% of the mean size) in rev-vdW-DF2, 0.49 (43%) in r²SCAN+rVV10, 0.33 (29%) in optB88-vdW and 0.29 (25%) in RPBE. In rev-vdW-DF2, all of them were too strong. RPBE's error is mostly that of NH₃ and two alkanes, which it binds too weakly or not at all. In rev-vdW-DF2, 7 differences between them of over 0.2 eV (0.61 on average) were 25% off, and 100% had the right sign. So rev-vdW-DF2 missed our pass mark (0.2 eV and 25%, with differences under 50% off and 85% right in sign). Trends between faces are barely tested. No measured case had a halogen, a precursor or a large ligand, or was on Mo or a compound.", "That check is of clean faces. Among spectators only two values were checked, water's binding among O on Ru and CO's barrier to burning among O on Rh (with 0.44 of a layer, against the measured 0.5), and the mean absolute error was 0.18 eV (20% of the mean size) in rev-vdW-DF2, 0.33 (37%) in r²SCAN+rVV10, 0.18 (21%) in optB88-vdW and 0.27 (30%) in RPBE. These are too few for a pass.", "A lower arrangement may exist. A fragment that is no step's reactant has seldom had such a start.", "Of 161 random states and tops on covered faces, a search twice as long from another seed found one lower by over 0.1 eV for 29 (18%), by 1.12 eV at most, and only a higher one for 25. It found one for 1 of the 2 that had none.", "In 14 random cases with no spin in the narrower cells, VASP's r²SCAN+rVV10 gave the saddles' heights over their two ends within 0.008 eV of this program's on average (1.0% of their mean size), and 0.04 eV at worst."], "search": "The learned potential PET-MAD relaxed 73 starts, and then 32 changes to the lowest. Some were set aside, as it bonded to a spectator (1 start). Another learned potential relaxed the lowest again. DFT relaxed 4 of the proposed structures.", "reaction": "2 NH3(g) → NH2NH* + 1.5 H2(g)", "its_energy_eV": {"covered": {"rev-vdW-DF2": -0.25, "r²SCAN+rVV10": -0.2, "optB88-vdW": -0.27, "RPBE": 0.66, "range": "0.93 eV, 270% of their mean size (0.07 eV without RPBE)", "signs": "differ, but only by RPBE's"}, "clean": {"rev-vdW-DF2": -0.38, "r²SCAN+rVV10": -0.35, "optB88-vdW": -0.4, "RPBE": 0.56}}, "rise_from_the_clean_face_eV": {"rev-vdW-DF2": 0.13, "r²SCAN+rVV10": 0.15, "optB88-vdW": 0.14, "RPBE": 0.1, "range": "0.05 eV, 38% of their mean size (0.02 eV without RPBE)", "signs": "agree"}, "in_rev-vdW-DF2": {"bonded": "N to 2 Mo; N to 1 Mo", "bonded_on_the_clean_face": "N to 2 Mo; N to 1 Mo", "bonds_to_the_slab_Å": {"N1–Mo(s)": [2.16, 2.21], "N3–Mo(s)": [2.27]}, "own_bonds_Å": {"N1–H2": 1.03, "N1–N3": 1.46, "N3–H4": 1.03, "N3–H5": 1.03}, "bader_charge_e": -0.52, "bader_charges_e": {"N1": -0.85, "H2": 0.34, "N3": -0.74, "H4": 0.36, "H5": 0.36}, "work_function_eV": {"the_layer_alone": 3.99, "with_it": 3.61}, "wavenumbers_cm-1": "176 209 345 371 465 561 672 856 1038 1183 1293 1539 3244 3301 3337", "to_the_nearest_spectators_Å": ["H5–H(l) 2.32", "H4–H(l) 3.80"], "structure_Å": "N1 0.00 0.00 1.61; H2 0.60 0.18 2.42; N3 -1.25 -0.64 2.02; H4 -1.05 -1.48 2.57; H5 -1.84 0.01 2.56; Mo(s) 0.81 -1.07 -0.08; Mo(s) -0.22 1.45 -0.05; Mo(s) -2.03 -1.07 -0.07; H(l) -3.71 1.33 2.89; H(l) 1.90 -3.83 2.13"}, "notes": ["Some of the clean face's values are from a cell of another width."], "run_times": ["a search for a fragment's layers with the learned potential PET-MAD (175 atoms): 1,630 s on 16 vCPUs (AMD EPYC).", "anneals by molecular dynamics, and relaxations with a learned potential, and not DFT (130 atoms): 56 s on one shared H100.", "relaxations with a learned potential, and not DFT, 2 runs (130 to 135 atoms): 1 to 2 s each on one shared H100.", "rev-vdW-DF2 relaxation of a slab in our DFT code, 8 runs (130 to 135 atoms): 280 to 909 s each on 16 vCPUs (AMD EPYC, Intel Xeon).", "rev-vdW-DF2 single point on a slab in our DFT code, with a search for lower electronic states, 3 runs (130 to 135 atoms): 67 to 800 s each on 16 vCPUs (AMD EPYC, Intel Xeon).", "a search for a fragment's poses with the learned potential PET-MAD (105 atoms): 200 s on 16 vCPUs (Intel Xeon).", "a search for a fragment's poses among spectators with the learned potential PET-MAD (135 atoms): 291 s on 16 vCPUs (Intel Xeon).", "r²SCAN+rVV10 single point on a slab in our DFT code, with a search for lower electronic states, 2 runs (130 to 135 atoms): 326 to 367 s each on 16 vCPUs (AMD EPYC).", "optB88-vdW single point on a slab in our DFT code, with a search for lower electronic states, 2 runs (130 to 135 atoms): 108 to 111 s each on 16 vCPUs (AMD EPYC).", "RPBE single point on a slab in our DFT code, with a search for lower electronic states, 2 runs (130 to 135 atoms): 120 to 276 s each on 16 vCPUs (Intel Xeon).", "rev-vdW-DF2 force constants of an adsorbate by finite differences in our DFT code (135 atoms): 1,039 s on 16 vCPUs (AMD EPYC)."]}